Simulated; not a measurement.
{"formula": "AgNiScF6", "space_group": "P-31c", "property": "magnetic ordering temperature, exchange couplings and magnons", "method": {"name": "r²SCAN+U (U = 2.4 eV on Ni) fit to collinear orders' energies, with a classical Monte Carlo", "program": "The DFT code and UppASD 6.0.2", "known_error": "On oxides and fluorides with a U it was mostly too low, and came within a quarter of the measured ordering temperature for 7 of 9 in our first test but only 1 of 11 in a second, where it gave 0.1 to 2 times the measured one, and it was far too high for a ferromagnetic iodide."}, "notes": ["These values belong to the calculated collinear order, which may well not be the real one, and another order would have others.", "The couplings are from the energies of collinear orders, with the relaxed crystal held. 10 runs were made, in cells of up to 36 atoms. The k-meshes have 24 to 48 points.", "The model leaves out anisotropy, which can hold a collinear order against a small gain.", "The Curie–Weiss temperature is much rougher than an ordering temperature, and can have the wrong sign where couplings compete.", "A coupling's neighbours are the number of such pairs that an atom of its first site has, on average.", "With the same couplings, quantum spins S would have mean-field and Curie–Weiss temperatures (S + 1)/S times as large as these classical ones.", "With a U the couplings and magnons may still be too strong. Classical spins order too low, which can hide that in the temperature.", "The remaining notes are on the crystal's structure and ground state.", "In our tests on five chlorides and bromides, the gap in r²SCAN with a U was up to 1.5 eV too narrow. We have tested no fluoride, whose gap may be several eV too narrow.", "r²SCAN+U can choose the wrong magnetic order, or give one to a crystal that really has none."], "caution": "Some of these results are doubtful; see the notes after them.", "structure": {"cell": {"a": 5.392, "c": 10.129}, "sites": [["Ag", "2b", 0, 0, 0], ["Ni", "2c", "1/3", "2/3", 0.25], ["Sc", "2d", "2/3", "1/3", 0.25], ["F", "12i", 0.0018, 0.3704, 0.1436]], "relaxed_in": "r²SCAN+U (U = 2.4 eV on Ni)", "starting_structure": "a calculated one from the Alexandria database"}, "values": {"curie_temperature_K": null, "mean_field_temperature_K": null, "curie_weiss_temperature_K": -0.45, "model_keeps_the_order": false, "magnon_bandwidth_meV": null, "mean_spins_with_what_they_induce_μB": {"Ni": 2.0}, "chief_couplings": [{"pair": "Ni–Ni", "distance_Å": 5.39, "neighbours": 6, "J_meV": -0.01}, {"pair": "Ni–Ni", "distance_Å": 5.94, "neighbours": 6, "J_meV": -0.01}, {"pair": "Ni–Ni", "distance_Å": 8.03, "neighbours": 6, "J_meV": 0.0}]}, "ground_state": {"method": "r²SCAN+U", "program": "dft", "energy_above_hull_meV_per_atom": 53, "magnetic_order": "ferromagnetic", "kind_of_order_is_decided_in_this_method": false}, "notes_on_the_results": {"notes": ["They are fitted to E = −Σ J e·e over pairs of unit vectors, so a positive J favours parallel spins. There are 3 couplings, out to 8.0 Å, which take in those of longer bonds. The fit misses the energies by 0.00 meV per spin, where those energies span 0.08 meV per spin. One of the orders lies 0.08 meV per spin below the calculated order.", "All of one atom's couplings add up to: Ni −0.12 meV.", "Cooled in UppASD, the model ends in a spiral or canted state, 0.08 meV per spin below this order. In that state the Ni–Ni pairs at 5.39 Å that are parallel in this order have a mean cosine of +0.45, and the Ni–Ni pairs at 5.94 Å that are parallel in this order have a mean cosine of −0.79.", "In a classical Monte Carlo (UppASD) the cooled state orders at 0.07 K, against 0.19 K in mean field. Since that state isn't the collinear order that was calculated, neither of its temperatures is given as a value. In one direction its order has next to no stiffness, since its layers or chains are hardly coupled or since couplings cancel, and a lone layer or chain of such spins never quite orders. So the Monte Carlo's figure is only an estimate: the temperature at which the order spreads across the finite sample that was simulated, or across one of its layers. Whether and where the real crystal orders would depend on its anisotropy and on quantum fluctuations, which are left out.", "The remaining notes are on the crystal's structure and ground state.", "The magnetic order is undecided, since the lowest states are too close to rank with confidence."]}, "run_times": {"this_property": ["r²SCAN+U single point, 2 runs (18 atoms, 48 k-points, spin-polarised): 16 to 23 s each on 4 vCPUs (AMD EPYC).", "r²SCAN+U single point, 8 runs (36 atoms, spin-polarised): from 13 s to 29 s (both of those: 24 k-points) on 16 vCPUs (AMD EPYC), summing to 2.7 min.", "UppASD, classical Heisenberg Monte Carlo temperature scan with the model's ground state (2 spins and 18 couplings per cell, supercells of some thousands of spins): 84 s on 16 vCPUs (AMD EPYC).", "Together these used 68 vCPU-minutes."]}}